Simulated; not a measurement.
{"formula": "NaLi2PS4", "space_group": "I-42m", "property": "band gap", "method": {"name": "HSE06, without phonons or spin–orbit coupling, but for the values that name the coupling", "program": "dft", "known_error": "In our tests on 150 semiconductors to which it gave 1 to 4 eV, HSE06 missed the measured gap by 0.3 eV on average, and was up to about 1 eV too narrow in ionic ones."}, "notes": ["Coordinates of k are in the reciprocal axes of the conventional cell."], "structure": {"cell": {"a": 6.263, "c": 8.149}, "sites": [["Na", "2a", 0, 0, 0], ["Li", "4d", 0, 0.5, 0.25], ["P", "2b", 0, 0, 0.5], ["S", "8i", 0.1914, 0.1914, 0.3584]], "relaxed_in": "r²SCAN", "starting_structure": "a calculated one, made by putting other elements into a structure from the Materials Project or the Crystallography Open Database and relaxing it with the learned potential PET-OMat"}, "values": {"band_gap_eV": 3.58, "gap_type": "direct", "valence_top_at": "zone-boundary point k = (0, 0, 1)", "conduction_bottom_at": "zone-boundary point k = (0, 0, 1)", "least_direct_gap_eV": 3.58, "band_gap_with_spin_orbit_eV": 3.57}, "ground_state": {"method": "r²SCAN", "program": "dft", "energy_above_hull_meV_per_atom": 0, "band_gap_eV": 2.85, "magnetic_order": "none"}, "notes_on_the_results": {"notes": ["The gap with spin–orbit coupling is HSE06's, less the 0.01 eV that the coupling takes from the gap in r²SCAN on this structure."]}, "run_times": {"this_property": ["HSE06 single point with band energies (8 atoms, 75 k-points, bands at 4 k-points): 14 s on 16 vCPUs (AMD EPYC).", "r²SCAN+SOC single point with band energies (8 atoms, 75 k-points, with a search for the band edges over many further k-points): 9 s on 16 vCPUs (AMD EPYC).", "Together these used 6.1 vCPU-minutes.", "Of these, the runs added for a study of the band edges with spin–orbit coupling (methods run: r²SCAN+SOC) used 2.4 vCPU-minutes.", "A calculation may also rest on runs that weren't added for it."]}}